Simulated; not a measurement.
{"formula": "La2Co3RuAs4", "space_group": "P-4m2", "property": "electric field gradients and quadrupole couplings", "method": {"name": "r²SCAN", "program": "dft", "known_error": "In our tests on 74 crystals, none a known magnet or with a U, 83 quadrupole couplings lay typically 10% from the measured ones, but small ones can be far off, and in four salts with nearly degenerate d orbitals Fe's Mössbauer splittings were mostly 1.6 to 3 times too large."}, "notes": ["The gradients are for atoms at rest. Vzz is the tensor's principal value of largest size. A coupling is the size of eQVzz/h, for the isotope's tabulated quadrupole moment Q (Stone, IAEA, INDC(NDS)-0833, 2021). A site's number counts its element's sites in the structure's order.", "At La, Co1, Co2 and Ru, a coarser mesh of k-points may change the gradient by up to a quarter, or by 0.04 × 10²¹ V/m² where it is small.", "The remaining notes are on the crystal's structure and ground state.", "r²SCAN puts the magnetic metals Cr, Fe and Co too low in energy beside many of their compounds, so one that has been made can seem unstable, most of all where that element is among its competing phases.", "r²SCAN can give a metal moments that are too large, or that the real one lacks, and can choose the wrong order."], "caution": "Some of these results are doubtful; see the notes after them.", "values": {"sites": {"La": {"Vzz_1e21_V_per_m2": -1.56, "asymmetry": 0.82, "isotope": "139La", "quadrupole_coupling_size_MHz": 7.78, "highest_NQR_line_MHz": 1.55}, "Co1": {"Vzz_1e21_V_per_m2": -4.57, "asymmetry": 0.06, "isotope": "59Co", "quadrupole_coupling_size_MHz": 46.4, "highest_NQR_line_MHz": 9.94}, "Co2": {"Vzz_1e21_V_per_m2": -3.74, "asymmetry": 0.11, "isotope": "59Co", "quadrupole_coupling_size_MHz": 38.0, "highest_NQR_line_MHz": 8.13}, "Ru": {"Vzz_1e21_V_per_m2": -2.65, "asymmetry": 0.03, "isotope": "101Ru", "quadrupole_coupling_size_MHz": 29.5, "highest_NQR_line_MHz": 8.85}, "As1": {"Vzz_1e21_V_per_m2": -9.54, "asymmetry": 0.01, "Vzz_axis": "along c", "isotope": "75As", "quadrupole_coupling_size_MHz": 71.8, "highest_NQR_line_MHz": 35.9}, "As2": {"Vzz_1e21_V_per_m2": -9.75, "asymmetry": 0.01, "Vzz_axis": "along c", "isotope": "75As", "quadrupole_coupling_size_MHz": 73.3, "highest_NQR_line_MHz": 36.7}, "As3": {"Vzz_1e21_V_per_m2": 2.45, "asymmetry": 0.07, "Vzz_axis": "at right angles to c", "isotope": "75As", "quadrupole_coupling_size_MHz": 18.4, "highest_NQR_line_MHz": 9.21}}}, "structure": {"cell": {"a": 4.212, "c": 9.582}, "sites": [["La", "2g", 0, 0.5, 0.2587], ["Co", "1a", 0, 0, 0], ["Co", "2g", 0, 0.5, 0.6099], ["Ru", "1b", 0.5, 0.5, 0], ["As", "1c", 0.5, 0.5, 0.5], ["As", "1d", 0, 0, 0.5], ["As", "2g", 0, 0.5, 0.8627]], "relaxed_in": "r²SCAN", "starting_structure": "a calculated one from the Alexandria database"}, "ground_state": {"method": "r²SCAN", "program": "dft", "energy_above_hull_meV_per_atom": 116, "magnetic_order": "antiferromagnetic"}, "notes_on_the_results": {"notes": ["By Löwdin's projections, As1's p orbital along the axis of Vzz holds 1.31 electrons, and the two across it 1.15 each on average; As2's p orbital along the axis of Vzz holds 1.31 electrons, and the two across it 1.15 each on average; As3's p orbital along the axis of Vzz holds 1.24 electrons, and the two across it 1.22 each on average. These counts move charge from anions to cations, so they compare only between sites with like neighbours, and to about 0.03 electron. In our tests an imbalance of under 0.2 electron followed the gradient poorly.", "The gradients are those of the magnetic state, whose order, uneven filling of the orbitals or slight distortion can give a site a gradient or an asymmetry that the structure's symmetry forbids. Where it makes a site's atoms differ, the largest is given. Vzz runs from +2.31 to +2.45 at As3. An NQR line leaves out the hyperfine field of that order, which would split it.", "Where the asymmetry is near 1, Vzz's sign and axis say little."]}, "run_times": {"this_property": ["r²SCAN single point with electric field gradients, 2 runs (20 atoms, spin-polarised): 2.3 min (280 k-points) and 3.0 min (550 k-points) on 16 vCPUs (AMD EPYC).", "r²SCAN single point (20 atoms, 288 k-points, spin-polarised): 2.5 min on 16 vCPUs (AMD EPYC).", "Together these used 2.1 vCPU-hours."]}}